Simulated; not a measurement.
{"step": "TiI* → Ti* + I*", "covered_by": "Al*, 24 in the cell, or 17.5 a nm²", "face": "γ-TiAl(110)", "about": "Part of a network of reactions for the thermal atomic layer deposition of TiAl on itself. The slab was cut from the crystal at rev-vdW-DF2's lattice (a = 2.808, c = 4.064 Å), and is 8.4 Å thick, with its lowest 57% of atoms held and Al outermost. Its indices are those of the usual four-atom cell, whose a is √2 times that one. In rev-vdW-DF2 it had the lowest surface energy, by only 1 to 3%, of 8 endings of 5 low-index faces that aren't polar, each in its smallest cell, at chemical potentials midway between those of the film's equilibria with its two neighbouring solids. In rev-vdW-DF2's tests of this slab with Cl, CO and an adatom, a finer k-mesh than the energies' moved an energy of adsorption by up to 0.02 eV (1.3%), a wider cell (where the site was the same) by 0.02 eV (1.4%), and more held layers by 0.09 eV (6.0%), where the percentages are of those energies' mean size. The film is taken to be this form of the crystal, though it may grow in another, or be amorphous. The clean slab has no moment in rev-vdW-DF2, but r²SCAN+rVV10 has a magnetic state that is 5 meV an atom lower, which isn't used.", "method": "Plane-wave PAW DFT in our DFT code. rev-vdW-DF2 made the structures and vibrations, from starts that learned potentials proposed, and r²SCAN+rVV10, optB88-vdW and RPBE are single points on those structures. optB88-vdW is close kin to rev-vdW-DF2, so their agreement shows little. RPBE has no dispersion, so it binds large fragments too weakly, to the slab and to each other. A star marks what is adsorbed. Energies are electronic, with no zero-point energy unless they say so. PET-MAD ran with D3 dispersion. The slab is Al48Ti36, with its lowest 48 atoms held, in a cell of 1.37 nm² by 27.5 Å, with a dipole correction. Its k-mesh is 2×2 shifted for structures and 3×3 for energies, which are extrapolated from a Gaussian smearing of 0.2 eV. Each energy had a search for lower electronic states. rev-vdW-DF2's also tested for a magnet, and the other methods have spin only where it found one. In a bond or a structure the slab's atoms are marked (s) and the layer's (l), and z is from the slab's highest atom under the layer alone. Atoms count as bonded within 1.22 times the sum of their covalent radii plus 0.1 Å, and hollows of different stacking aren't told apart. Wavenumbers are with the slab held still, so by the reduced mass the stretch of a bond to one of its atoms is too low, by up to about half where that atom is much the lighter. The layer is held still too, so the stretch of a heavy atom's bond to one of its light atoms can be several times too low. The layer serves as the surface. Its atoms stay near their places in the lowest arrangement found in which all touch the slab, and none of the slab's moves by over about 1.8 Å. Each energy is taken against that layer alone. Whatever the equation names is added to the whole layer. Whether such a layer would form, or last at a process's temperature, isn't tested here. Each reactant and product is at its lowest found, in a cell of its own with the whole layer.", "the_layer_alone_in_rev-vdW-DF2": {"copies_by_their_bonds": {"Al to 4 Al and 1 Ti": 12, "Al to 1 Al": 12}, "contacts_of_bonding_length_between_copies": {"Al–Al": 72}}, "search": "The learned potential PET-MAD began 18 scans and 40 guesses with the bonds half made, and refined the lowest. DFT tried 2 of its lowest paths, and a lower one may exist. Moves between sites are taken to be faster than the step.", "known_errors": ["Against 15 barriers of small molecules on Ru, Rh, Ir and NiAl, derived from measurements (three are those of functionals that match molecular beams, one of them RPBE), the mean absolute error was 0.41 eV (46% of the mean size) in rev-vdW-DF2, 0.50 (55%) in r²SCAN+rVV10, 0.35 (39%) in optB88-vdW and 0.16 (18%) in RPBE. On average rev-vdW-DF2 put the 7 from the gas 0.56 eV (77%) too low, the 5 splittings on the surface 0.29 eV (31%) too low and the 3 recombinations 0.28 eV (22%) too high. In rev-vdW-DF2, 29 differences between them of over 0.2 eV (0.87 on average) were 58% off, and 86% had the right sign. So rev-vdW-DF2 missed our pass mark (0.2 eV and 25%, with differences under 50% off and 85% right in sign). RPBE met it. Trends between faces are barely tested. No measured case had a halogen, a precursor or a large ligand, or was on Mo or a silicide.", "In all 26 whole reactions that were checked against tabulated enthalpies (of metal halides, carbonyls and RuO₄), all four methods put the way from the gaseous precursor to the film too far uphill, by a mean 1.6 to 1.9 eV a molecule (47% to 57% of the mean size). Their spread doesn't show this error, and how it's shared among the steps is unknown.", "That check is of clean faces. Among spectators only two values were checked, water's binding among O on Ru and CO's barrier to burning among O on Rh (with 0.44 of a layer, against the measured 0.5), and the mean absolute error was 0.18 eV (20% of the mean size) in rev-vdW-DF2, 0.33 (37%) in r²SCAN+rVV10, 0.18 (21%) in optB88-vdW and 0.27 (30%) in RPBE. These are too few for a pass.", "A lower arrangement may exist. A fragment that is no step's reactant has seldom had such a start.", "Of 161 random states and tops on covered faces, a search twice as long from another seed found one lower by over 0.1 eV for 29 (18%), by 1.12 eV at most, and only a higher one for 25. It found one for 1 of the 2 that had none.", "In 14 random cases with no spin in the narrower cells, VASP's r²SCAN+rVV10 gave the saddles' heights over their two ends within 0.008 eV of this program's on average (1.0% of their mean size), and 0.04 eV at worst."], "outcome": "The top is a saddle that was converged on DFT's forces, with a negative curvature along its mode. DFT relaxations from its two sides gave the structures before and after it. Those could stop at 0.05 eV/Å, so either may be a shelf and no true minimum.", "top_above_the_reactants_eV": {"covered": {"rev-vdW-DF2": 0.93, "r²SCAN+rVV10": 1.1, "optB88-vdW": 0.93, "RPBE": 1.05, "range": "0.17 eV, 17% of their mean size (0.17 eV without RPBE)"}, "clean": {"rev-vdW-DF2": 0.88, "r²SCAN+rVV10": 0.99, "optB88-vdW": 0.86, "RPBE": 0.85}}, "top_above_the_products_eV": {"covered": {"rev-vdW-DF2": 0.29, "r²SCAN+rVV10": 0.44, "optB88-vdW": 0.27, "RPBE": 0.28, "range": "0.17 eV, 53% of their mean size (0.17 eV without RPBE)"}, "clean": {"rev-vdW-DF2": 0.04, "r²SCAN+rVV10": 0.05, "optB88-vdW": 0.02, "RPBE": -0.02}}, "reaction_energy_eV": {"covered": {"rev-vdW-DF2": 0.64, "r²SCAN+rVV10": 0.66, "optB88-vdW": 0.67, "RPBE": 0.76, "range": "0.12 eV, 18% of their mean size (0.03 eV without RPBE)", "signs": "agree"}, "clean": {"rev-vdW-DF2": 0.83, "r²SCAN+rVV10": 0.94, "optB88-vdW": 0.84, "RPBE": 0.87}}, "rise_of_the_top_from_the_clean_face_eV": {"rev-vdW-DF2": 0.17, "r²SCAN+rVV10": 0.14, "optB88-vdW": 0.18, "RPBE": 0.31, "range": "0.17 eV, 85% of their mean size (0.04 eV without RPBE)", "signs": "agree"}, "rates": {"about": "By transition-state theory, at kT/h over the highest in free energy of the top and the two sides, with no tunnelling, diffusion or count of equivalent paths. Where two fragments meet, a constant is per site, and is to be multiplied by both coverages. The adsorbate's atoms vibrate harmonically on a rigid slab, with imaginary modes and those under 50 cm⁻¹ raised to that, which understates the entropy of what is loosely bound. They leave out the layer's own vibrations and the entropy of its arrangements.", "°C": [200, 300, 400], "forward": {"rev-vdW-DF2_zero_point_change_to_the_top_eV": -0.01, "rev-vdW-DF2_prefactor_over_the_top_at_300_°C_per_s": "1.7e+12", "log10_rate_constant_per_s": {"rev-vdW-DF2": [2.4, 4.1, 5.3], "r²SCAN+rVV10": [0.6, 2.6, 4.1], "optB88-vdW": [2.4, 4.1, 5.3], "RPBE": [1.2, 3.1, 4.5], "range": [1.8, 1.5, 1.2], "range_without_RPBE": [1.8, 1.5, 1.2]}}, "backward": {"rev-vdW-DF2_zero_point_change_to_the_top_eV": 0.0, "rev-vdW-DF2_prefactor_over_the_top_at_300_°C_per_s": "1.8e+12", "log10_rate_constant_per_s": {"rev-vdW-DF2": [9.3, 9.8, 10.2], "r²SCAN+rVV10": [7.6, 8.4, 9.0], "optB88-vdW": [9.5, 10.0, 10.3], "RPBE": [9.3, 9.8, 10.2], "range": [1.9, 1.6, 1.3], "range_without_RPBE": [1.9, 1.6, 1.3]}}}, "in_rev-vdW-DF2": {"apart": {"TiI*": "Ti to 5 Al", "Ti*": "Ti to 5 Al", "I*": "I to 2 Al"}, "along_the_path": {"before": {"eV_against_the_top_on_the_structures_mesh": -0.9, "parting_Ti1–I2_Å": 2.58, "bonded": "Ti to 5 Al"}, "top": {"eV_against_the_top_on_the_structures_mesh": 0.0, "parting_Ti1–I2_Å": 4.14, "bonded": "Ti to 6 Al; I to 1 Al"}, "after": {"eV_against_the_top_on_the_structures_mesh": -0.04, "parting_Ti1–I2_Å": 4.64, "bonded": "Ti to 6 Al; I to 2 Al"}}, "at_the_top": {"bonds_to_the_slab_Å": {"Ti1–Al(l)": [2.6, 2.67, 2.71, 2.71, 2.74, 3.18], "I2–Al(l)": [2.69]}, "bader_charge_e": -0.07, "bader_charges_e": {"Ti1": 0.62, "I2": -0.68}, "work_function_eV": {"the_layer_alone": 4.44, "with_it": 4.41}, "wavenumbers_cm-1": "26i 25 101 138 200 206", "structure_Å": "Ti1 0.00 0.00 3.81; I2 -3.65 1.15 5.38; Al(l) 0.06 -0.34 1.23; Al(l) -2.31 1.21 3.05; Al(l) 2.20 1.22 2.89; Al(l) 1.99 -1.66 2.90; Al(l) -1.92 -1.68 2.87; Al(l) -0.02 2.40 1.71"}}, "doubts": ["Some of these results are doubtful; see the notes after them."], "notes_on_the_results": {"doubts": ["TiI* on the clean face has a moment, but r²SCAN+rVV10 would make the whole slab a magnet. So that method ran without spin, and its energy includes rev-vdW-DF2's change with spin, of -0.04 eV.", "Ti* on the clean face has a moment, but r²SCAN+rVV10 would make the whole slab a magnet. So that method ran without spin, and its energy includes rev-vdW-DF2's change with spin, of -0.03 eV.", "The clean face's top has a moment, but r²SCAN+rVV10 would make the whole slab a magnet. So that method ran without spin, and its energy includes rev-vdW-DF2's change with spin, of -0.04 eV.", "The clean face's top has a moment in RPBE that differs from rev-vdW-DF2's by over 2 μB, so that energy may include the slab's own magnetism."]}, "run_times": ["a search for a fragment's layers with the learned potential PET-MAD (114 atoms): 3,559 s on 16 vCPUs (AMD EPYC).", "anneals by molecular dynamics, and relaxations with a learned potential, and not DFT (108 atoms): 106 s on one shared H100.", "relaxations with a learned potential, and not DFT (108 atoms): 1 s on one shared H100.", "rev-vdW-DF2 relaxation of a slab in our DFT code, 2 runs (108 atoms): 40 to 60 s each on 16 vCPUs (AMD EPYC).", "rev-vdW-DF2 single point on a slab in our DFT code, with a search for lower electronic states, 4 runs (108 to 110 atoms): 56 to 980 s each on 16 vCPUs (Intel Xeon).", "a search for a fragment's poses with the learned potential PET-MAD (110 atoms): 253 s on 16 vCPUs (AMD EPYC).", "a search for a step's saddles with the learned potential PET-MAD (110 atoms): 838 s on 16 vCPUs (AMD EPYC).", "rev-vdW-DF2 search for a saddle and its ends in our DFT code, with the learned potential PET-MAD choosing the steps (110 atoms): 2,125 s on 16 vCPUs (AMD EPYC).", "r²SCAN+rVV10 single point on a slab in our DFT code, with a search for lower electronic states, 2 runs (108 to 110 atoms): 197 to 217 s each on 16 vCPUs (AMD EPYC).", "optB88-vdW single point on a slab in our DFT code, with a search for lower electronic states, 2 runs (108 to 110 atoms): 52 to 84 s each on 16 vCPUs (AMD EPYC, Intel Xeon).", "RPBE single point on a slab in our DFT code, with a search for lower electronic states, 2 runs (108 to 110 atoms): 77 to 112 s each on 16 vCPUs (Intel Xeon).", "rev-vdW-DF2 force constants of an adsorbate by finite differences in our DFT code (110 atoms): 270 s on 16 vCPUs (Intel Xeon)."]}